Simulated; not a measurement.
{"formula": "Cu(OH)Cl", "space_group": "P2_1/c", "property": "orbital make-up of the electronic states", "method": {"name": "r²SCAN+U+rVV10 (U = 3 eV on Cu), with Löwdin's projections of the states", "program": "our DFT code", "known_error": "In our tests on eleven compounds of Cr to Ni, VASP's U, which acts on other orbitals than our DFT code's, gave the d states 1 to 9 points more of the valence edge, in one made the lowest empty state another band's, and moved the d states' centre up by up to 0.4 eV and the anion's p down by up to 0.6 in the five where those were compared, while another choice of orbitals often changes a share by 10 to 60% of itself."}, "notes": ["Our DFT code projects the states on free atoms' orbitals, made orthogonal by Löwdin's method, and our own script averages over energy, so counts and shares are approximate.", "A shell's centre is the mean energy of the middle 80% of its filled states, over all its element's atoms, and its marks are the means around their 10% and 90% points. Its count includes its share of the bonds, so a formally empty shell has one too.", "What a shell has below the lowest energy that is counted, as in the 2s bands of N, O and F, is left out, so its count can be short.", "Energies are from the valence-band top, and states are counted down to −12 eV. A shell may have gaps between its marks, so its centre is a mean and needn't be a level. Weight in a distant band can pull a mark far out, and the centre too.", "The U lowers the filled states of the shell that it acts on and raises the empty ones, so these figures depend on its size.", "The shares of the highest filled and the lowest empty state are means over any states that are degenerate with them. Those within 0.3 eV can differ, since a flatter band nearby can outweigh that state.", "The rest of the states lies in shells that aren't named, such as most elements' outer s, or in no orbital, as between the atoms. Most metals' empty p shells aren't projected on, so their neighbours' counts and shares take in part of that weight.", "The remaining notes are on the crystal's structure and ground state.", "In our tests on ten oxides and oxychlorides of divalent Cu, the gap in r²SCAN with a U missed measured ones by 0.4 eV on average, and was from 1.0 too narrow to 0.4 too wide.", "r²SCAN+U+rVV10 can choose the wrong magnetic order, or give one to a crystal that really has none."], "caution": "The crystal's structure or ground state is in some doubt; see the notes after the results.", "values": {"filled_shells": {"Cu 3d": {"electrons_per_atom": 9.2, "centre_eV": -3.41, "lower_mark_eV": -5.5, "upper_mark_eV": -1.6}, "O 2p": {"electrons_per_atom": 5.1, "centre_eV": -4.25, "lower_mark_eV": -7.1, "upper_mark_eV": -1.1}, "H 1s": {"electrons_per_atom": 0.3, "centre_eV": -6.42, "lower_mark_eV": -7.4, "upper_mark_eV": -2.7}, "Cl 3p": {"electrons_per_atom": 5.6, "centre_eV": -1.74, "lower_mark_eV": -4.0, "upper_mark_eV": -0.3}}, "shares_within_0.3_eV_of_the_valence_band_top_percent": {"Cl 3p": 60, "Cu 3d": 22, "O 2p": 17, "the rest": 1}, "shares_within_0.3_eV_of_the_conduction_band_bottom_percent": {"Cu 3d": 68, "O 2p": 17, "Cl 3p": 10, "the rest": 5}, "shares_of_the_highest_filled_state_percent": {"Cl 3p": 53, "O 2p": 25, "Cu 3d": 20, "the rest": 1}, "shares_of_the_lowest_empty_state_percent": {"Cu 3d": 70, "O 2p": 14, "Cl 3p": 9, "H 1s": 1, "the rest": 6}}, "structure": {"cell": {"a": 6.236, "b": 6.618, "c": 5.53, "beta": 118.31}, "sites": [["Cu", "4e", 0.0261, 0.1142, 0.2788], ["O", "4e", 0.1218, 0.6481, 0.9673], ["H", "4e", 0.2993, 0.66, 0.0664], ["Cl", "4e", 0.3131, 0.0904, 0.1315]], "relaxed_in": "r²SCAN+U+rVV10 (U = 3 eV on Cu)", "starting_structure": "a calculated one from the Materials Project"}, "ground_state": {"method": "r²SCAN+U+rVV10", "program": "our DFT code", "energy_above_hull_meV_per_atom": 0, "magnetic_order": "antiferromagnetic"}, "notes_on_the_results": {"notes": ["The remaining notes are on the crystal's structure and ground state.", "Learned potentials relaxed some other structures of this formula and put them higher, and DFT didn't calculate them, so one may still be lower.", "The electrons with a U may settle in several states, and this is the lowest that a search found in this cell."]}, "run_times": {"this_property": ["Our DFT code, r²SCAN+U+rVV10 single point with density of states (32 atoms, 60 k-points, 450-point k-mesh for the density of states, spin-polarised): 99 s on 16 vCPUs (AMD EPYC)."]}}